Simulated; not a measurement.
{"formula": "BaFe2Se3", "space_group": "Pmc2_1", "property": "orbital make-up of the electronic states", "method": {"name": "r²SCAN+rVV10, with Löwdin's projections of the states", "program": "our DFT code", "known_error": "In our tests on 61 crystals, our DFT code and VASP agreed within 0.05 eV on a centre and 1 point on a share nine times in ten, but another choice of orbitals often changes a share by 10 to 60% of itself, and typically moves a centre by 0.1 eV, or by 0.3 for an early metal's d and 0.7 for a metal's p."}, "notes": ["Our DFT code projects the states on free atoms' orbitals, made orthogonal by Löwdin's method, and our own script averages over energy, so counts and shares are approximate.", "A shell's centre is the mean energy of the middle 80% of its filled states, over all its element's atoms, and its marks are the means around their 10% and 90% points. Its count includes its share of the bonds, so a formally empty shell has one too.", "Energies are from the valence-band top, and states are counted down to −12 eV, or −17 for Ba 5p and Se 4p. A shell may have gaps between its marks, so its centre is a mean and needn't be a level. Weight in a distant band can pull a mark far out, and the centre too.", "The shares of the highest filled and the lowest empty state are means over any states that are degenerate with them. Those within 0.3 eV can differ, since a flatter band nearby can outweigh that state.", "The rest of the states lies in shells that aren't named, such as most elements' outer s, or in no orbital, as between the atoms. Most metals' empty p shells aren't projected on, so their neighbours' counts and shares take in part of that weight.", "The empty d shell of Ba is projected on for the shares, and not for the counts.", "The d shell of Ba is wide enough to take in part of the neighbours' states, so its weight in the filled states can be too high.", "These states are calculated without spin–orbit coupling, which would split Ba 5p and Se 4p.", "The remaining notes are on the crystal's structure and ground state.", "Without a U, the gap in r²SCAN+rVV10 of a compound with moments on an open d shell can be several times too narrow.", "r²SCAN+rVV10 can choose the wrong magnetic order, or give one to a crystal that really has none."], "values": {"filled_shells": {"Ba 5p": {"electrons_per_atom": 6.0, "centre_eV": -13.31, "lower_mark_eV": -13.8, "upper_mark_eV": -12.5}, "Fe 3d": {"electrons_per_atom": 6.5, "centre_eV": -2.93, "lower_mark_eV": -4.8, "upper_mark_eV": -0.5}, "Se 4p": {"electrons_per_atom": 5.0, "centre_eV": -2.87, "lower_mark_eV": -5.1, "upper_mark_eV": -0.8}}, "shares_within_0.3_eV_of_the_valence_band_top_percent": {"Fe 3d": 62, "Se 4p": 31, "Ba 5d": 2, "the rest": 5}, "shares_within_0.3_eV_of_the_conduction_band_bottom_percent": {"Fe 3d": 73, "Se 4p": 15, "Ba 5d": 5, "the rest": 6}, "shares_of_the_highest_filled_state_percent": {"Fe 3d": 61, "Se 4p": 34, "Ba 5d": 1, "the rest": 4}, "shares_of_the_lowest_empty_state_percent": {"Fe 3d": 66, "Se 4p": 21, "Ba 5d": 4, "the rest": 8}}, "structure": {"cell": {"a": 5.374, "b": 9.146, "c": 12.08}, "sites": [["Ba", "2a", 0, 0.2239, 0], ["Ba", "2b", 0.5, 0.2711, 0.3681], ["Fe", "4c", 0.2638, 0.1114, 0.6797], ["Fe", "4c", 0.2647, 0.3971, 0.6956], ["Se", "2a", 0, 0.0608, 0.2775], ["Se", "2a", 0, 0.2676, 0.5656], ["Se", "2a", 0, 0.4838, 0.3292], ["Se", "2b", 0.5, 0.0115, 0.0403], ["Se", "2b", 0.5, 0.2396, 0.8267], ["Se", "2b", 0.5, 0.4248, 0.093]], "relaxed_in": "r²SCAN+rVV10", "starting_structure": "a measured one from the Crystallography Open Database"}, "ground_state": {"method": "r²SCAN+rVV10", "program": "our DFT code", "energy_above_hull_meV_per_atom": 0, "magnetic_order": "antiferromagnetic"}, "notes_on_the_results": {"notes": ["The highest energy at which Ba 5p holds most of the states is −12.97 eV, with no empty range between that and the next filled states.", "The remaining notes are on the crystal's structure and ground state.", "The crystal's relaxation began in space group Pnma with 24 atoms in the primitive cell, and didn't keep that symmetry."]}, "run_times": {"this_property": ["Our DFT code, r²SCAN+rVV10 single point with density of states, 2 runs (48 atoms, 3×3×3 k-mesh, 180-point k-mesh for the density of states, spin-polarised): 14 min each on 16 vCPUs (AMD EPYC).", "Of these, the runs added for the analysis of the shells (methods run: r²SCAN+rVV10) used 3.7 vCPU-hours.", "Of these, the runs added for the analysis of the band edges (methods run: r²SCAN+rVV10) used 3.8 vCPU-hours.", "A calculation may also rest on runs that weren't added for it."]}}